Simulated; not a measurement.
{"formula": "Sc4Te5S", "space_group": "C2/m", "property": "shifts of the vibrations at Γ with pressure", "method": {"name": "harmonic modes at Γ, from force constants by displacements in r²SCAN+rVV10, in cells with 2% less and more volume, with the shape and atoms relaxed", "program": "The DFT code, with our own scripts for the modes and their slopes", "known_error": "In our only test on a metal, Sb, the slope was nearly twice the measured one, while in 14 insulators without moments, half of 62 measured slopes, all under 10 cm⁻¹ per GPa, were met within 0.4."}, "notes": ["A Grüneisen parameter is −d ln ν/d ln V, and a slope is that times the frequency over the bulk modulus, both at zero pressure and 0 K.", "In our tests, two codes' Grüneisen parameters differed by up to 0.15 for lines above 170 cm⁻¹, and mostly by up to 0.4 for those from 90 to 150, and none under 90 was compared. For a line near 90 cm⁻¹ that pressure softens fast, they were −5.9 and −4.4.", "In our tests on 20 non-magnetic metals in r²SCAN, 1.5 times the k-points along each axis changed the highest line's Grüneisen parameter by 3% or less in 18, and by 10 and 14% in the other two.", "The cell's angles change too, so the axes' changes needn't add up to the volume's.", "The k-points can move a metal's low modes far: in our tests a denser mesh raised one by half in one metal, and made a large imaginary one real in another.", "The values leave out spin–orbit coupling."], "caution": "Some of these results are doubtful; see the notes after them.", "values": {"highest_mode_slope_cm-1_per_GPa": 3.0, "highest_mode_gruneisen_parameter": 0.45, "least_gruneisen_parameter_of_modes_from_50_cm-1": 0.45, "modes": [{"frequency_cm-1": 58, "symmetry": "Ag", "allowed_in": "Raman", "gruneisen_parameter": 0.8, "slope_cm-1_per_GPa": 1.1, "kinetic_energy_and_motion": "Te 86%"}, {"frequency_cm-1": 60, "symmetry": "Bu", "allowed_in": "infrared", "gruneisen_parameter": 0.8, "slope_cm-1_per_GPa": 1.1, "kinetic_energy_and_motion": "Te 93%"}, {"frequency_cm-1": 61, "symmetry": "Bg", "allowed_in": "Raman", "gruneisen_parameter": 0.8, "slope_cm-1_per_GPa": 1.1, "kinetic_energy_and_motion": "Te 87%"}, {"frequency_cm-1": 67, "symmetry": "Au", "allowed_in": "infrared", "gruneisen_parameter": 1.5, "slope_cm-1_per_GPa": 2.4, "kinetic_energy_and_motion": "Te 70%, Sc 29%"}, {"frequency_cm-1": 71, "symmetry": "Bu", "allowed_in": "infrared", "gruneisen_parameter": 1.0, "slope_cm-1_per_GPa": 1.7, "kinetic_energy_and_motion": "Te 63%, Sc 33%"}, {"frequency_cm-1": 76, "symmetry": "Ag", "allowed_in": "Raman", "gruneisen_parameter": 0.7, "slope_cm-1_per_GPa": 1.3, "kinetic_energy_and_motion": "Te 82%, Sc 18%"}, {"frequency_cm-1": 95, "symmetry": "Bg", "allowed_in": "Raman", "gruneisen_parameter": 0.8, "slope_cm-1_per_GPa": 1.7, "kinetic_energy_and_motion": "Te 95%"}, {"frequency_cm-1": 97, "symmetry": "Au", "allowed_in": "infrared", "gruneisen_parameter": 0.6, "slope_cm-1_per_GPa": 1.2, "kinetic_energy_and_motion": "Te 100%"}, {"frequency_cm-1": 106, "symmetry": "Bu", "allowed_in": "infrared", "gruneisen_parameter": 1.2, "slope_cm-1_per_GPa": 2.9, "kinetic_energy_and_motion": "Te 84%, Sc 15%"}, {"frequency_cm-1": 120, "symmetry": "Bg", "allowed_in": "Raman", "gruneisen_parameter": 3.7, "slope_cm-1_per_GPa": 10.4, "kinetic_energy_and_motion": "Sc 95%"}, {"frequency_cm-1": 121, "symmetry": "Ag", "allowed_in": "Raman", "gruneisen_parameter": 1.0, "slope_cm-1_per_GPa": 2.7, "kinetic_energy_and_motion": "Te 84%, Sc 16%"}, {"frequency_cm-1": 125, "symmetry": "Bu", "allowed_in": "infrared", "gruneisen_parameter": 0.8, "slope_cm-1_per_GPa": 2.4, "kinetic_energy_and_motion": "Te 97%"}, {"frequency_cm-1": 133, "symmetry": "Ag", "allowed_in": "Raman", "gruneisen_parameter": 0.7, "slope_cm-1_per_GPa": 2.3, "kinetic_energy_and_motion": "Te 86%"}, {"frequency_cm-1": 152, "symmetry": "Au", "allowed_in": "infrared", "gruneisen_parameter": 1.8, "slope_cm-1_per_GPa": 6.3, "kinetic_energy_and_motion": "Sc 41%, Te 39%, S 20%; stretches Sc–Te"}, {"frequency_cm-1": 154, "symmetry": "Bu", "allowed_in": "infrared", "gruneisen_parameter": 2.8, "slope_cm-1_per_GPa": 9.9, "kinetic_energy_and_motion": "Sc 68%, Te 29%; stretches Sc–Te"}, {"frequency_cm-1": 156, "symmetry": "Ag", "allowed_in": "Raman", "gruneisen_parameter": 2.6, "slope_cm-1_per_GPa": 9.5, "kinetic_energy_and_motion": "Sc 66%, Te 34%; stretches Sc–Te"}, {"frequency_cm-1": 171, "symmetry": "Bu", "allowed_in": "infrared", "gruneisen_parameter": 3.35, "slope_cm-1_per_GPa": 13.4, "kinetic_energy_and_motion": "Sc 57%, Te 42%; stretches Sc–Te"}, {"frequency_cm-1": 173, "symmetry": "Au", "allowed_in": "infrared", "gruneisen_parameter": 4.23, "slope_cm-1_per_GPa": 17.1, "kinetic_energy_and_motion": "S 56%, Sc 36%; stretches Sc–S"}, {"frequency_cm-1": 195, "symmetry": "Bg", "allowed_in": "Raman", "gruneisen_parameter": 0.82, "slope_cm-1_per_GPa": 3.7, "kinetic_energy_and_motion": "Sc 87%; stretches Sc–Te"}, {"frequency_cm-1": 198, "symmetry": "Au", "allowed_in": "infrared", "gruneisen_parameter": 1.09, "slope_cm-1_per_GPa": 5.0, "kinetic_energy_and_motion": "Sc 73%, S 19%; stretches Sc–Te"}, {"frequency_cm-1": 200, "symmetry": "Bu", "allowed_in": "infrared", "gruneisen_parameter": 2.61, "slope_cm-1_per_GPa": 12.2, "kinetic_energy_and_motion": "S 79%; stretches Sc–S"}, {"frequency_cm-1": 206, "symmetry": "Ag", "allowed_in": "Raman", "gruneisen_parameter": 0.9, "slope_cm-1_per_GPa": 4.3, "kinetic_energy_and_motion": "Sc 83%, Te 17%; stretches Sc–Te"}, {"frequency_cm-1": 210, "symmetry": "Bu", "allowed_in": "infrared", "gruneisen_parameter": 1.35, "slope_cm-1_per_GPa": 6.6, "kinetic_energy_and_motion": "S 69%, Sc 18%; stretches Sc–S"}, {"frequency_cm-1": 230, "symmetry": "Ag", "allowed_in": "Raman", "gruneisen_parameter": 1.11, "slope_cm-1_per_GPa": 6.0, "kinetic_energy_and_motion": "Sc 99%; stretches Sc–Te"}, {"frequency_cm-1": 236, "symmetry": "Bu", "allowed_in": "infrared", "gruneisen_parameter": 0.46, "slope_cm-1_per_GPa": 2.5, "kinetic_energy_and_motion": "Sc 68%, S 26%; stretches Sc–Te"}, {"frequency_cm-1": 260, "symmetry": "Bu", "allowed_in": "infrared", "gruneisen_parameter": 0.57, "slope_cm-1_per_GPa": 3.4, "kinetic_energy_and_motion": "Sc 80%; stretches Sc–Te"}, {"frequency_cm-1": 281, "symmetry": "Ag", "allowed_in": "Raman", "gruneisen_parameter": 0.45, "slope_cm-1_per_GPa": 3.0, "kinetic_energy_and_motion": "Sc 90%; stretches Sc–Te"}], "bulk_modulus_GPa": 43, "percent_change_of_axes_for_1_percent_of_volume": {"a": 0.26, "b": 0.33, "c": 0.4}}, "structure": {"cell": {"a": 17.528, "b": 3.977, "c": 8.124, "beta": 102.8}, "sites": [["Sc", "4i", 0.1618, 0, 0.5834], ["Sc", "4i", 0.4986, 0, 0.2582], ["Te", "2a", 0, 0, 0], ["Te", "4i", 0.3338, 0, 0.6741], ["Te", "4i", 0.3352, 0, 0.1658], ["S", "2c", 0, 0, 0.5]], "relaxed_in": "r²SCAN+rVV10", "starting_structure": "a calculated one from the Alexandria database"}, "ground_state": {"method": "r²SCAN+rVV10", "program": "dft", "energy_above_hull_meV_per_atom": 108, "magnetic_order": "none"}, "notes_on_the_results": {"notes": ["If it's really a metal, free electrons largely hide the infrared lines.", "A separate calculation of its harmonic spectrum, by frozen waves, found no imaginary mode at its own wavevectors."]}, "run_times": {"this_property": ["r²SCAN+rVV10 relaxation in a fixed cell, 9 runs (10 atoms, 405 k-points): from 32 s (3 steps) to 66 s (5 steps) on 16 vCPUs (Intel Xeon), summing to 6.8 min.", "r²SCAN+rVV10 finite-difference Γ-point phonons with their ground state, 3 runs (10 atoms, 405 k-points): 19 to 20 min each on 16 vCPUs (Intel Xeon), summing to 59 min.", "Together these used 18 vCPU-hours."]}}